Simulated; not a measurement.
{"formula": "TcOCl2", "space_group": "C2/m", "property": "altermagnetism and spin splitting", "method": {"name": "r²SCAN+rVV10", "program": "dft", "known_error": "Its classing of a given order agreed with a second analysis for all 137 antiferromagnets in our tests, so it is as sure as the calculated order and structure."}, "notes": ["These values belong to the calculated collinear order, which may well not be the real one, and another order would have others.", "The remaining notes are on the crystal's structure and ground state.", "Without a U, r²SCAN+rVV10 can turn an insulating oxide or halide with moments into a metal.", "r²SCAN+rVV10 can give a metal moments that are too large, or that the real one lacks, and can choose the wrong order."], "values": {"is_altermagnet": false, "largest_spin_moment_within_a_sphere_μB": 0.55}, "structure": {"cell": {"a": 12.46, "b": 3.688, "c": 6.714, "beta": 105.84}, "sites": [["Tc", "4i", 0.0004, 0, 0.2659], ["O", "4i", 0.4995, 0, 0.7342], ["Cl", "4i", 0.1372, 0, 0.0685], ["Cl", "4i", 0.1511, 0, 0.5777]], "relaxed_in": "r²SCAN+rVV10", "starting_structure": "a calculated one from the Open Quantum Materials Database"}, "ground_state": {"method": "r²SCAN+rVV10", "program": "dft", "energy_above_hull_meV_per_atom": 68, "magnetic_order": "antiferromagnetic"}, "notes_on_the_results": {"notes": ["In the calculated order, spins are parallel out to 3.57 Å, and opposed in all of the Tc–Tc pairs at 3.69 Å and in all at 4.85 Å. The real crystal's pattern can be another.", "It isn't an altermagnet, since a translation takes one spin's atoms to the other's, which makes the two spins' bands the same at every k-point. None of the orders that were searched is one."]}}